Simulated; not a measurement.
{"formula": "Sr3Mn2Cu2Sb4", "space_group": "P-3m1", "property": "altermagnetism and spin splitting", "method": {"name": "r²SCAN+rVV10", "program": "dft", "known_error": "Its classing of a given order agreed with a second analysis for all 137 antiferromagnets in our tests, so it is as sure as the calculated order and structure."}, "notes": ["These values belong to the calculated collinear order, which may well not be the real one, and another order would have others.", "In the calculated order, spins are opposed in all of the Mn–Mn pairs at 3.15 Å and in none at 4.52 Å. The real crystal's pattern can be another.", "The values leave out spin–orbit coupling.", "The remaining notes are on the crystal's structure and ground state.", "r²SCAN+rVV10 can choose the wrong magnetic order, or give one to a crystal that really has none."], "caution": "The crystal's structure or ground state is in some doubt; see the notes after the results.", "values": {"is_altermagnet": false, "largest_spin_moment_within_a_sphere_μB": 4.22}, "structure": {"cell": {"a": 4.517, "c": 16.543}, "sites": [["Sr", "1a", 0, 0, 0], ["Sr", "2c", 0, 0, 0.2651], ["Mn", "2d", "1/3", "2/3", 0.4464], ["Cu", "2d", "1/3", "2/3", 0.8662], ["Sb", "2d", "1/3", "2/3", 0.1325], ["Sb", "2d", "1/3", "2/3", 0.61]], "relaxed_in": "r²SCAN+rVV10", "starting_structure": "a calculated one from the Alexandria database"}, "ground_state": {"method": "r²SCAN+rVV10", "program": "dft", "energy_above_hull_meV_per_atom": 1, "magnetic_order": "antiferromagnetic"}, "notes_on_the_results": {"notes": ["It isn't an altermagnet, since a translation takes one spin's atoms to the other's, which makes the two spins' bands the same at every k-point. None of the orders that were searched is one.", "The remaining notes are on the crystal's structure and ground state.", "Calculated moments can open a gap as narrow as this crystal's in one that is really a metal, as r²SCAN's do in TaSe₂, though a real gap may also be wider."]}}